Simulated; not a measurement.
{"material": "amorphous SiO₂/largely crystalline HfO₂ with an oxide layer of 50% Gd and 50% Sm, at 3.6×10¹⁴ cations/cm²", "family": "thinner and thicker dipole layers between amorphous silica and largely crystalline hafnia", "design": {"dopant": "Sm", "codopant": "Gd", "share": 50, "cations": 4}, "added_cations_1e14_per_cm2": {"Gd": 1.81, "Sm": 1.81}, "method": "Learned potentials made this structure. NEP89 quenched the two films, and PET-MAD relaxed them, and then, with every mass set to 25 u, melted the middle of the stack at 5000 K, held it at 3200 K for 4.5 ps, cooled it to 1400 K in 9 ps and then to 100 K, and relaxed it. r²SCAN in VASP at 420 eV (PAW, Γ point, dipole correction) then relaxed it for up to 12 steps, towards 0.12 eV/Å. Atoms tagged 0 stayed where the potentials put them, and those tagged 2 moved as one body. A threshold shift is the vacuum step of a blank, which is the same stack with a layer of HfO₂, less this stack's. The learned potential is poor for open 4f shells, so it melted Y in place of Gd, and only the DFT relaxation tells the two apart. There Gd is trivalent, with its 4f electrons held in the core, so their levels are left out of the gap. The learned potential is poor for open 4f shells, so it melted Y in place of Sm, and only the DFT relaxation tells the two apart. There Sm is trivalent, with its 4f electrons held in the core, so their levels are left out of the gap. Our DFT code has no PAW file of Eu, Gd or Yb with 4f in the core, so VASP calculated these cells. The undoped ones are our DFT code's. The blank's layer has as many cations as this one. What HSE06 adds to the blank is taken from a blank with eight. No cell was tested for whether bonds still join the silica to the hafnia.", "check_against_measurements": "At this dose the method failed its check. With La, Al and Y, mean shifts from the blank were 0.165 V off, where predicting no shift gives 0.166, though the three came out in the measured order. From the stack with no layer, which wasn't the check's zero, they were 0.05 V off. The measured values were interpolated or scaled from other doses, and the other elements and quantities are unchecked at this one. Measured with Gd alone, in other stacks: about −0.35 V from a cap of unknown dose, though +0.11 V without the gate's silicon overlayer (Caraveo-Frescas et al., Applied Physics Letters, 2012). No measured shift was compared for Sm.", "limits": "There is no silicon channel, gate metal or fixed charge, and the layer was put at the interface by hand. The potentials have no explicit long-range electrostatics. PET-MAD's energies favour large dipoles more than r²SCAN's do, so it probably exaggerates differences between layers. The slab's free faces can set its gap. The melt's height is fixed by an assumed volume for each oxide, which the added thickness mostly repeats.", "note": "This is one small glass. Its step scatters from glass to glass by 0.6 to 1.2 V, depending on the layer, so only the mean of many is a prediction. A state's shares are of its weight inside VASP's PAW spheres, and another division would give other shares.", "caution": "Some of these results are doubtful; see the notes after them.", "zero_of_the_shifts": "The blank only adds HfO₂ to HfO₂, which should shift nothing, yet its vacuum step lies 0.21 ± 0.05 V from that of the stack with no layer, for an unknown cause. So the zero of these shifts is unsure by about that much, and those from the blank were mostly more negative than the measured ones.", "threshold_shift_of_all_cells_V": {"mean": -0.301, "standard_error": 0.076, "cells": 128, "mean_from_the_stack_with_no_layer": -0.088}, "r2SCAN": {"vacuum_step_hafnia_less_silica_eV": -1.026, "slab_gap_eV": 3.78, "highest_filled_state_shares": {"O": 0.92, "Si": 0.0, "Hf": 0.08, "Sm": 0.0, "Gd": 0.0}, "lowest_empty_state_shares": {"O": 0.18, "Si": 0.0, "Hf": 0.82, "Sm": 0.0, "Gd": 0.0}, "threshold_shift_V": -0.965, "largest_force_left_eV_per_angstrom": 0.222, "dopants": {"Gd": {"effective_coordination_number": 4.98, "oxygen_bond_angstrom": 2.273, "share_of_its_oxygens_on_Si": 0.55, "share_of_its_oxygens_on_Hf": 0.64}, "Sm": {"effective_coordination_number": 4.21, "oxygen_bond_angstrom": 2.267, "share_of_its_oxygens_on_Si": 0.56, "share_of_its_oxygens_on_Hf": 0.56}}, "Si_O_Si_bridges": 43, "oxygens_on_one_Si": 10, "O_O_bonds": 0}, "structure_from_the_learned_potentials": {"cell_angstrom": [10.5, 10.5, 28.0], "elements": "O O O Si O O O Si Si Si O O O O Si O O O O O O O O O O Si Si O O O Si Si O Si O O Si O O O Si Si Si O Si O O Si O O O O O O O O Si O Si O O Si Si O Si O Si Si O Si O O O Hf O O Hf O O Hf O O O Hf O O Hf Hf Hf O O Hf Hf O O O Hf Hf O O O O O O O Hf O Hf Hf Hf O O O O O O O Hf O O Hf O O Hf O Hf O O O Hf Hf O Hf O O O O O O O O Hf Hf O O O O Sm O O Sm Gd Gd O", "tags": "1001110110101101100000101001101011100010000010100111001000101100001101112212211111121222211122112122221221111212122211112211211111112121122221211111111111", "positions_angstrom": [[6.136, 8.273, 16.884], [8.244, 7.063, 5.146], [1.873, 1.411, 6.966], [2.775, 4.044, 12.154], [1.255, 3.872, 12.781], [2.449, 6.268, 10.107], [1.326, 9.439, 7.235], [7.84, 5.524, 11.226], [9.506, 2.605, 9.494], [7.905, 9.722, 8.442], [4.272, 10.195, 15.272], [9.821, 8.393, 6.425], [6.925, 9.835, 9.69], [3.824, 3.154, 12.953], [4.308, 3.884, 6.355], [2.087, 8.163, 11.899], [5.549, 3.356, 10.092], [9.495, 9.501, 8.772], [7.973, 9.884, 5.231], [5.726, 4.216, 5.632], [7.394, 2.097, 5.499], [3.8, 10.243, 7.46], [9.64, 1.352, 13.336], [7.485, 3.846, 7.548], [7.525, 5.715, 9.589], [7.238, 3.66, 5.935], [0.405, 1.994, 6.715], [10.251, 2.002, 10.79], [6.773, 6.452, 12.047], [1.698, 5.361, 7.702], [5.779, 7.673, 12.332], [2.68, 9.256, 8.082], [3.038, 3.804, 10.519], [2.219, 9.715, 11.276], [7.951, 2.154, 9.712], [7.784, 0.582, 7.561], [1.443, 4.853, 6.171], [3.001, 4.612, 5.66], [3.025, 5.704, 12.533], [8.394, 4.509, 5.157], [8.338, 4.94, 8.406], [3.43, 1.327, 7.355], [1.965, 6.646, 8.641], [0.536, 7.417, 8.698], [7.11, 10.308, 11.223], [4.382, 4.26, 7.959], [9.487, 4.202, 9.324], [0.031, 8.687, 7.827], [7.431, 8.528, 7.403], [2.31, 9.603, 9.642], [0.829, 10.402, 11.775], [3.52, 10.438, 11.815], [0.649, 3.451, 6.078], [0.347, 5.81, 5.368], [6.386, 1.298, 11.498], [4.195, 2.248, 6.268], [9.213, 5.822, 5.683], [9.158, 5.789, 7.31], [6.849, 2.72, 10.75], [9.852, 1.128, 5.835], [4.539, 7.476, 11.303], [9.985, 0.78, 11.844], [8.248, 0.815, 6.007], [3.086, 7.684, 8.022], [8.273, 8.459, 5.988], [10.147, 2.132, 8.11], [3.037, 6.935, 11.441], [4.126, 3.39, 9.355], [3.798, 1.894, 8.827], [2.744, 0.143, 15.616], [8.684, 5.579, 14.631], [6.435, 9.132, 12.074], [9.348, 1.022, 20.578], [5.425, 9.859, 21.278], [6.531, 0.451, 13.971], [4.151, 2.716, 22.476], [5.624, 6.179, 20.966], [0.846, 10.022, 18.74], [9.698, 7.886, 20.21], [4.446, 4.344, 18.264], [1.446, 6.081, 15.116], [10.416, 7.485, 16.889], [7.681, 2.955, 15.2], [3.044, 7.742, 22.222], [9.309, 5.918, 11.677], [1.256, 4.392, 20.783], [5.518, 2.646, 20.936], [7.978, 0.979, 22.114], [0.587, 6.388, 20.766], [8.689, 10.385, 11.488], [6.427, 4.121, 17.685], [10.118, 2.565, 17.578], [2.804, 4.395, 22.085], [3.605, 9.697, 22.671], [9.107, 3.919, 20.297], [7.502, 6.592, 19.946], [0.186, 2.59, 21.043], [2.743, 1.027, 18.759], [6.223, 8.128, 21.768], [7.073, 5.967, 22.463], [4.01, 4.299, 20.44], [6.538, 4.365, 20.559], [2.63, 1.244, 16.819], [8.938, 9.5, 22.076], [1.35, 8.337, 21.313], [8.505, 8.075, 16.912], [9.933, 1.3, 16.02], [7.287, 0.428, 18.427], [7.915, 4.937, 18.793], [8.199, 7.601, 21.637], [5.28, 7.794, 13.899], [9.347, 2.649, 22.595], [2.416, 0.985, 14.265], [1.673, 2.725, 22.648], [1.774, 6.151, 22.527], [1.328, 0.733, 21.107], [1.733, 9.439, 15.898], [6.105, 9.32, 15.16], [3.29, 9.59, 18.477], [5.106, 6.176, 18.89], [10.435, 9.829, 20.514], [4.078, 7.769, 20.564], [2.922, 4.806, 17.146], [7.196, 4.818, 15.697], [6.362, 0.036, 22.854], [1.582, 8.488, 17.652], [8.595, 9.519, 18.295], [1.021, 2.253, 18.998], [5.892, 9.537, 19.267], [4.733, 8.106, 18.344], [0.975, 5.487, 16.99], [3.338, 7.523, 16.958], [8.11, 4.293, 21.961], [7.83, 6.203, 17.182], [6.641, 0.918, 20.549], [4.388, 2.38, 18.728], [9.758, 4.608, 17.919], [6.872, 2.732, 22.444], [9.503, 6.025, 21.973], [4.028, 0.92, 20.6], [4.229, 6.007, 22.485], [8.142, 1.118, 15.014], [2.903, 1.116, 22.246], [8.148, 9.041, 15.218], [8.3, 2.161, 18.282], [0.626, 3.648, 16.117], [6.837, 0.449, 16.528], [10.4, 5.727, 13.482], [7.502, 3.927, 11.618], [1.361, 6.61, 18.815], [0.818, 2.342, 14.43], [4.481, 1.13, 13.23], [3.647, 6.372, 15.097], [5.354, 5.202, 15.3]]}, "structure_after_r2SCAN": {"cell_angstrom": [10.5, 10.5, 28.0], "elements": "O O O Si O O O Si Si Si O O O O Si O O O O O O O O O O Si Si O O O Si Si O Si O O Si O O O Si Si Si O Si O O Si O O O O O O O O Si O Si O O Si Si O Si O Si Si O Si O O O Hf O O Hf O O Hf O O O Hf O O Hf Hf Hf O O Hf Hf O O O Hf Hf O O O O O O O Hf O Hf Hf Hf O O O O O O O Hf O O Hf O O Hf O Hf O O O Hf Hf O Hf O O O O O O O O Hf Hf O O O O Sm O O Sm Gd Gd O", "tags": "1001110110101101100000101001101011100010000010100111001000101100001101112212211111121222211122112122221221111212122211112211211111112121122221211111111111", "positions_angstrom": [[6.58, 8.168, 16.72], [8.244, 7.063, 5.146], [1.873, 1.411, 6.966], [2.833, 4.137, 12.091], [1.284, 4.166, 12.587], [2.515, 6.306, 10.104], [1.326, 9.439, 7.235], [7.895, 5.517, 11.208], [9.585, 2.626, 9.508], [7.905, 9.722, 8.442], [4.653, 10.174, 15.155], [9.821, 8.393, 6.425], [6.988, 9.829, 9.734], [3.61, 3.07, 13.009], [4.308, 3.884, 6.355], [2.205, 8.138, 11.92], [5.631, 3.298, 10.042], [9.495, 9.501, 8.772], [7.973, 9.884, 5.231], [5.726, 4.216, 5.632], [7.394, 2.097, 5.499], [3.8, 10.243, 7.46], [9.895, 1.38, 13.294], [7.485, 3.846, 7.548], [7.535, 5.715, 9.583], [7.238, 3.66, 5.935], [0.405, 1.994, 6.715], [10.404, 2.013, 10.754], [6.806, 6.415, 12.014], [1.698, 5.361, 7.702], [5.898, 7.692, 12.316], [2.68, 9.256, 8.082], [3.153, 3.84, 10.497], [2.359, 9.702, 11.286], [8.051, 2.13, 9.729], [7.784, 0.582, 7.561], [1.443, 4.853, 6.171], [3.001, 4.612, 5.66], [3.345, 5.717, 12.46], [8.394, 4.509, 5.157], [8.338, 4.94, 8.406], [3.43, 1.327, 7.355], [1.965, 6.646, 8.641], [0.536, 7.417, 8.698], [7.253, 10.319, 11.256], [4.382, 4.26, 7.959], [9.507, 4.221, 9.325], [0.031, 8.687, 7.827], [7.431, 8.528, 7.403], [2.366, 9.586, 9.654], [0.973, 10.387, 11.771], [3.688, 10.398, 11.796], [0.649, 3.451, 6.078], [0.347, 5.81, 5.368], [6.488, 1.293, 11.492], [4.195, 2.248, 6.268], [9.213, 5.822, 5.683], [9.158, 5.789, 7.31], [6.933, 2.704, 10.732], [9.852, 1.128, 5.835], [4.671, 7.607, 11.236], [10.149, 0.794, 11.813], [8.248, 0.815, 6.007], [3.086, 7.684, 8.022], [8.273, 8.459, 5.988], [10.147, 2.132, 8.11], [3.211, 6.962, 11.398], [4.195, 3.375, 9.337], [3.798, 1.894, 8.827], [3.092, -0.023, 15.562], [9.081, 5.935, 14.775], [6.623, 9.135, 12.137], [9.992, 0.852, 20.517], [6.068, 9.688, 21.218], [6.902, 0.513, 13.938], [4.794, 2.546, 22.416], [6.268, 6.009, 20.905], [1.378, 9.85, 18.663], [10.337, 7.742, 20.155], [4.998, 4.185, 18.22], [1.887, 5.829, 15.072], [10.936, 7.3, 16.808], [8.304, 2.995, 15.148], [3.688, 7.571, 22.162], [9.346, 5.955, 11.663], [1.9, 4.222, 20.722], [6.162, 2.476, 20.875], [8.622, 0.809, 22.054], [1.23, 6.218, 20.705], [8.837, 10.418, 11.466], [6.968, 3.966, 17.627], [10.662, 2.33, 17.539], [3.448, 4.225, 22.025], [4.249, 9.526, 22.61], [9.751, 3.757, 20.237], [8.146, 6.398, 19.926], [0.829, 2.42, 20.982], [3.293, 0.839, 18.729], [6.867, 7.957, 21.707], [7.716, 5.796, 22.403], [4.654, 4.129, 20.38], [7.182, 4.194, 20.498], [3.042, 1.005, 16.817], [9.582, 9.33, 22.016], [1.993, 8.166, 21.252], [9.021, 7.848, 16.608], [10.366, 1.196, 15.929], [7.843, 0.188, 18.32], [8.48, 4.76, 18.754], [8.843, 7.43, 21.577], [5.47, 7.768, 13.886], [9.99, 2.479, 22.535], [2.644, 0.808, 14.248], [2.317, 2.555, 22.588], [2.418, 5.98, 22.466], [1.972, 0.563, 21.047], [2.211, 9.171, 15.836], [6.52, 9.314, 15.073], [3.825, 9.405, 18.476], [5.709, 6.02, 18.826], [11.079, 9.659, 20.454], [4.721, 7.599, 20.504], [3.508, 4.706, 17.077], [7.695, 4.775, 15.715], [7.005, -0.134, 22.793], [2.092, 8.291, 17.619], [9.103, 9.275, 17.983], [1.572, 2.074, 18.973], [6.482, 9.352, 19.197], [5.286, 7.944, 18.282], [1.495, 5.27, 16.953], [3.841, 7.366, 16.967], [8.754, 4.122, 21.901], [8.295, 6.093, 17.243], [7.285, 0.747, 20.489], [4.865, 2.222, 18.61], [10.231, 4.385, 17.783], [7.515, 2.561, 22.384], [10.146, 5.855, 21.913], [4.671, 0.749, 20.54], [4.873, 5.837, 22.424], [8.572, 1.104, 14.969], [3.547, 0.945, 22.186], [8.539, 8.982, 15.006], [8.844, 1.918, 18.254], [1.3, 3.395, 16.221], [7.265, 0.359, 16.46], [10.698, 6.15, 13.379], [7.555, 3.923, 11.6], [1.896, 6.411, 18.74], [1.246, 2.474, 14.257], [4.686, 1.098, 13.243], [4.107, 6.198, 15.115], [5.885, 5.028, 15.195]]}, "notes_on_the_results": {"known_limit": "Where our DFT code holds a lanthanide's 4f shell in the core, it uses pslibrary's PAW files with an added f projector. That projector was set by agreement with VASP, so a repeat in VASP isn't wholly independent. "}, "run_times": ["melt and quench of 2 cells with the learned potential PET-MAD, 64 runs (154 atoms): 2,703 to 4,880 s each on 4 vCPUs (AMD EPYC).", "r²SCAN relaxation in VASP, 128 runs (154 atoms): 825 to 3,685 s each on 16 vCPUs (AMD EPYC, Intel Xeon).", "HSE06 single point in VASP, 4 runs (154 atoms): 1,452 to 1,565 s each on 16 vCPUs (AMD EPYC)."]}